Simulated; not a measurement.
{"formula": "Rb3NaAg2Bi2", "space_group": "Pm", "property": "band gap", "method": {"name": "HSE06, without phonons or spin–orbit coupling, but for the values that name the coupling", "program": "dft", "known_error": "In our tests on 56 compounds of Tl, Pb or Bi, HSE06 without spin–orbit coupling missed the measured gap by 0.5 eV on average, and was usually too wide."}, "notes": ["The change that spin–orbit coupling makes to the gap is from HSE06 made self-consistent with it.", "In our tests on 16 gaps under 4 eV, HSE06 with the coupling was 0.2 eV narrower than measured on average, and it can be 1 eV narrower in an ionic crystal.", "Coordinates of k are in the reciprocal axes of the conventional cell."], "values": {"band_gap_eV": 1.13, "gap_type": "indirect", "valence_top_at": "zone-boundary point k = (0.5, 0, −0.5)", "conduction_bottom_at": "Γ", "least_direct_gap_eV": 1.32, "least_direct_gap_at": "Γ", "band_gap_with_spin_orbit_eV": 0.82, "least_direct_gap_with_spin_orbit_eV": 0.98}, "structure": {"cell": {"a": 6.498, "b": 6.245, "c": 7.255, "beta": 103.53}, "sites": [["Rb", "1a", 0, 0, 0], ["Rb", "1a", 0.3789, 0, 0.6765], ["Rb", "1b", 0.107, 0.5, 0.348], ["Na", "1b", 0.7419, 0.5, 0.6647], ["Ag", "2c", 0.5533, 0.2423, 0.1892], ["Bi", "1a", 0.8226, 0, 0.4648], ["Bi", "1b", 0.3271, 0.5, 0.9016]], "relaxed_in": "r²SCAN+rVV10", "starting_structure": "a calculated one from the Open Quantum Materials Database"}, "ground_state": {"method": "r²SCAN+rVV10", "program": "dft", "energy_above_hull_meV_per_atom": 31, "band_gap_eV": 1.0, "band_gap_with_spin_orbit_eV": 0.74, "magnetic_order": "none"}, "run_times": {"this_property": ["HSE06 single point with band energies, 2 runs (8 atoms): 19 s (18 k-points, bands at 2 k-points) and 27 s (64 k-points, bands at 1 k-point) on 16 vCPUs (Intel Xeon).", "HSE06+SOC single point with band energies (8 atoms, 18 k-points, bands at 2 k-points): 2.1 min on 16 vCPUs (Intel Xeon).", "Together these used 45 vCPU-minutes."]}}